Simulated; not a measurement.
{"formula": "Tl2PbZrSe4", "space_group": "C2/c", "property": "Seebeck coefficient against doping and temperature", "of": {"carriers": "electrons"}, "method": {"name": "Boltzmann equation at a constant relaxation time, on HSE06's bands with spin–orbit coupling, as our own script fitted them to its levels and r²SCAN's", "program": "The DFT code and BoltzTraP2 26.3.1", "known_error": "In our tests on 16 doped crystals with gaps under 1 eV in r²SCAN, it missed 66 measured coefficients by 20 μV/K in the median, and nine in ten by under 70."}, "notes": ["BoltzTraP2 interpolated the bands from 199 k-points that symmetry leaves distinct, and misses further points near the edges by about 5 meV.", "Each mass is that of one parabolic band with as many electrons and the same conductivity or Seebeck coefficient. Those are of the electrons alone, and count the undoped crystal's own among them.", "The values without an axis are for grains of all orientations side by side. In so low a symmetry the axes are the conductivity's principal ones, which are found anew at each doping and temperature.", "While one sign of carrier conducts, the coefficient depends on how the relaxation time changes with energy, and not on its length. The second set of values has scattering in proportion to the density of states, which in doped crystals missed measurements by more, nearly always falling short, and sometimes had the wrong sign.", "Doping only moves the Fermi level in the static crystal's bands, which is crude at 10²¹ per cm³. Phonon drag and polarons are left out, and whether the crystal can be so doped or so heated isn't calculated.", "The remaining notes are on the crystal's structure and ground state.", "Without spin–orbit coupling, the gap in r²SCAN+rVV10 of a compound of Pb, Bi or Po can be far wider than the real one, as it is in PbTe and Bi₂Te₃.", "With spin–orbit coupling a gap in r²SCAN+rVV10 is usually too narrow, so it needn't be nearer the real one than the gap without."], "caution": "Some of these results are doubtful; see the notes after them.", "structure": {"cell": {"a": 15.898, "b": 8.495, "c": 7.043, "beta": 109.02}, "sites": [["Tl", "8f", 0.2482, 0.1258, 0.2303], ["Pb", "4e", 0, 0.8772, 0.25], ["Zr", "4e", 0, 0.3761, 0.25], ["Se", "8f", 0.1002, 0.3954, 0.0032], ["Se", "8f", 0.1091, 0.1554, 0.4685]], "relaxed_in": "r²SCAN+rVV10", "starting_structure": "a measured one from the Crystallography Open Database"}, "values": {"net_doping_per_cm3": [1e+18, 1e+19, 1e+20, 1e+21], "seebeck_coefficient_microvolt_per_K": {"300 K": [-361, -175, -52, -19], "600 K": [-456, -263, -111, -39], "900 K": [-484, -332, -165, -59]}, "seebeck_coefficient_with_scattering_by_density_of_states_microvolt_per_K": {"300 K": [-310, -132, -16, 21], "600 K": [-396, -204, -38, 45], "900 K": [-400, -254, -74, 50]}, "seebeck_coefficient_by_axis_microvolt_per_K": {"best conducting": {"300 K": [-361, -175, -52, -21], "600 K": [-456, -263, -111, -40], "900 K": [-490, -331, -163, -58]}, "second": {"300 K": [-359, -172, -48, -31], "600 K": [-452, -259, -111, -54], "900 K": [-489, -333, -170, -72]}, "third": {"300 K": [-364, -178, -55, 8], "600 K": [-460, -267, -112, -12], "900 K": [-466, -333, -162, -39]}}, "conductivity_over_relaxation_time_1e18_per_ohm_m_s": {"300 K": [0.08, 0.79, 6.8, 29], "600 K": [0.074, 0.72, 6.1, 26], "900 K": [0.064, 0.6, 5.0, 22]}, "conductivity_over_relaxation_time_by_axis_1e18_per_ohm_m_s": {"best conducting": {"300 K": [0.12, 1.1, 9.9, 43], "600 K": [0.11, 1.0, 8.9, 38], "900 K": [0.092, 0.86, 7.2, 32]}, "second": {"300 K": [0.071, 0.7, 5.6, 29], "600 K": [0.064, 0.62, 5.1, 26], "900 K": [0.055, 0.51, 4.2, 21]}, "third": {"300 K": [0.054, 0.53, 4.9, 15], "600 K": [0.051, 0.5, 4.4, 15], "900 K": [0.046, 0.42, 3.6, 13]}}, "undoped_seebeck_coefficient_microvolt_per_K": {"600 K": 71, "900 K": 79}, "undoped_seebeck_coefficient_with_scattering_by_density_of_states_microvolt_per_K": {"600 K": 160, "900 K": 151}, "undoped_seebeck_coefficient_by_axis_microvolt_per_K": {"best conducting": {"600 K": 124, "900 K": 121}, "second": {"600 K": 29, "900 K": 39}, "third": {"600 K": 19, "900 K": 44}}, "undoped_conductivity_over_relaxation_time_1e18_per_ohm_m_s": {"600 K": 0.00088, "900 K": 0.022}, "undoped_conductivity_over_relaxation_time_by_axis_1e18_per_ohm_m_s": {"best conducting": {"600 K": 0.0012, "900 K": 0.032}, "second": {"600 K": 0.00072, "900 K": 0.018}, "third": {"600 K": 0.00068, "900 K": 0.018}}, "undoped_carriers_of_each_sign_per_cm3": {"600 K": 5400000000000000.0, "900 K": 1.6e+17}, "fermi_level_above_the_conduction_band_bottom_eV": {"300 K": [-0.04, 0.03, 0.2, 0.47], "600 K": [-0.14, -0.02, 0.17, 0.45], "900 K": [-0.28, -0.1, 0.12, 0.41]}, "conductivity_mass_in_electron_masses": {"300 K": [0.35, 0.36, 0.41, 0.96], "600 K": [0.38, 0.39, 0.46, 1.1], "900 K": [0.46, 0.47, 0.56, 1.3]}, "seebeck_mass_in_electron_masses": {"300 K": [0.36, 0.36, 0.38, 0.64], "600 K": [0.37, 0.38, 0.44, 0.66], "900 K": [0.43, 0.44, 0.5, 0.67]}, "highest_power_factor_over_relaxation_time_1e10_W_per_m_K2_s": {"300 K": 3.3, "600 K": 8.6, "900 K": 14}, "doping_at_that_power_factor_per_cm3": {"300 K": 3e+20, "600 K": 3e+20, "900 K": 2e+20}, "seebeck_coefficient_at_that_power_factor_microvolt_per_K": {"300 K": -44, "600 K": -79, "900 K": -126}, "with_a_coefficient_of_at_least_100_microvolt_per_K": {"highest_power_factor_over_relaxation_time_1e10_W_per_m_K2_s": {"300 K": 2.5, "600 K": 7.8}, "doping_at_that_power_factor_per_cm3": {"300 K": 2e+19, "600 K": 1e+20}, "seebeck_coefficient_at_that_power_factor_microvolt_per_K": {"300 K": -135, "600 K": -100}}, "gap_of_these_bands_eV": 0.82}, "ground_state": {"method": "r²SCAN+rVV10", "program": "dft", "energy_above_hull_meV_per_atom": 0, "magnetic_order": "none"}, "notes_on_the_results": {"notes": ["The bands are r²SCAN's, corrected by a fit to HSE06's own levels at 35 k-points. Near the edges the fit misses a point that is left out of it by about 2 meV, on average.", "The bands have a gap of 0.82 eV, against a gap of 0.64 eV in r²SCAN with spin–orbit coupling. HSE06 was made self-consistent on a thin k-mesh, which can widen a narrow gap by about 0.05 eV.", "Within 0.3 eV of their bottom, the conduction bands have minima at Γ (one valley) and at the zone-boundary point k = (0, 0, 0.5) (one valley, 0.30 eV higher). Here k is in the reciprocal axes of the conventional cell. Valleys with a barrier of under 15 meV between them count as one.", "The undoped crystal's own electrons and holes change the coefficient by 10 μV/K or more up to 10¹⁸ per cm³ at 900 K, and the second set's often at heavier doping and lower temperature too. Those values hang on the gap, and on giving electrons and holes the same relaxation time.", "The undoped values hang on the gap, and the coefficient above all on the assumption that electrons and holes have the same relaxation time. At 600 K they hold only for a perfect crystal, since a real one's defects can outnumber so few carriers. At 300 K the gap is too wide for the sums to give them.", "The highest power factor is sought among the dopings of 10¹⁷ to 10²¹ per cm³ that give the coefficient the carriers' own sign, and leave the Fermi level within 0.5 eV of the gap. At 300 and 600 K its coefficient is under 100 μV/K in size, so the carriers' own conduction of heat would leave a poor thermoelectric."]}, "run_times": {"this_property": ["r²SCAN single point, 2 runs (16 atoms): 8 s (24 k-points) and 53 s (100 k-points) on 4 vCPUs.", "r²SCAN single point with band energies, 2 runs (16 atoms, 24 k-points): 34 s (bands at 27 k-points) and 35 s (bands at 77 k-points) on 4 vCPUs.", "r²SCAN+SOC single point with band energies, 6 runs (16 atoms, 24 k-points): from 23 s (bands at 5 k-points) to 91 s (bands at 37 k-points) on 16 vCPUs (Intel Xeon), summing to 6.5 min.", "Gaussian-process model of a hybrid's correction to the bands, 3 runs: 1 to 2 s each on 4 vCPUs (AMD EPYC), summing to 4 s.", "HSE06+SOC single point with band energies, 4 runs (16 atoms, 8 k-points, light settings): from 2.2 min (bands at 6 k-points) to 5.0 min (bands at 9 k-points) on 32 vCPUs (Intel Xeon), summing to 14 min.", "BoltzTraP2, band interpolation and Boltzmann transport (16 atoms, 9 bands, 199 irreducible k-points): 3 s on 4 vCPUs (AMD EPYC).", "BoltzTraP2, band interpolation and search for valleys (16 atoms, 9 bands, 199 irreducible k-points): 2 s on 4 vCPUs (AMD EPYC).", "Together these used 9.2 vCPU-hours."]}}